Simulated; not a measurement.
{"formula": "KLi2SbS4", "space_group": "I-42m", "property": "effective masses", "method": {"name": "r²SCAN without spin–orbit coupling or phonons, as the bare bands' conductivity masses, averaged over each edge's carriers at 300 K", "program": "The DFT code and BoltzTraP2 26.3.1", "known_error": "In our tests against HSE06 with spin–orbit coupling, r²SCAN's mean masses were 8% off for the electrons of 12 semiconductors and 13% off for the holes of nine, which were mostly too light."}, "notes": ["A carrier's mass is the harmonic mean over directions.", "The distance to the next band is the least at one k-point, among the states within 0.1 eV of the edge.", "Coordinates of k are in the reciprocal axes of the conventional cell.", "The remaining notes are on the crystal's structure and ground state.", "The gap in r²SCAN is typically 20 to 30% too narrow, by our tests."], "values": {"electron_mass_mₑ": 0.8, "electron_masses_by_direction_mₑ": {"in the ab plane": 0.86, "along c": 0.7}, "electron_density_of_states_mass_mₑ": 0.75, "effective_density_of_conduction_states_at_300_K_per_cm3": 1.6e+19, "conduction_bottom_at": "zone-boundary point k = (0, 0, 1)", "distance_to_the_next_conduction_band_eV": 1.67, "hole_mass_mₑ": 2.6, "hole_masses_by_direction_mₑ": {"in the ab plane": 2.8, "along c": 2.4}, "hole_density_of_states_mass_mₑ": 3.7, "effective_density_of_valence_states_at_300_K_per_cm3": 1.8e+20, "valence_top_at": "zone-boundary point k = (0, 0, 1)", "distance_to_the_next_valence_band_eV": 0.03}, "structure": {"cell": {"a": 6.725, "c": 8.49}, "sites": [["K", "2a", 0, 0, 0], ["Li", "4d", 0, 0.5, 0.25], ["Sb", "2b", 0, 0, 0.5], ["S", "8i", 0.2011, 0.2011, 0.3405]], "relaxed_in": "r²SCAN", "starting_structure": "a calculated one, made by putting other elements into a structure from the Materials Project or the Crystallography Open Database and relaxing it with the learned potential PET-OMat"}, "ground_state": {"method": "r²SCAN", "program": "dft", "energy_above_hull_meV_per_atom": 0, "magnetic_order": "none"}, "run_times": {"this_property": ["r²SCAN single point with band energies, 3 runs (8 atoms, 75 k-points): from 6 s (bands at 1 k-point) to 14 s (bands at 107 k-points) on 4 vCPUs (AMD EPYC), summing to 29 s.", "r²SCAN single point with band energies, 3 runs (8 atoms, 75 k-points): from 7 s to 11 s (both of those: bands at 320 k-points) on 16 vCPUs (AMD EPYC), summing to 27 s.", "BoltzTraP2, band interpolation and Boltzmann transport (8 atoms, 4 bands, 307 irreducible k-points): 5 s on 4 vCPUs (Intel Xeon).", "Together these used 9.5 vCPU-minutes."]}}